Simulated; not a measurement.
{"formula": "YMgRhAu", "space_group": "F-43m", "property": "plasma frequency and Fermi velocity", "method": {"name": "r²SCAN", "program": "The DFT code and BoltzTraP2 26.3.1", "known_error": "In our tests on 28 metals, its plasma frequencies missed the measured ones by 13% in the median and were mostly too high, most of all in the magnets Fe and FeSn, at 1.7 and 2.6 times the measured."}, "notes": ["BoltzTraP2 interpolated the bands from 104 irreducible k-points. The sums over the Fermi surface are at 300 K, without spin–orbit coupling. The plasma frequency is Drude's, unscreened. All electrons are taken to have one mean free path λ, which isn't calculated. Correlations that make electrons heavier are left out."], "structure": {"cell": {"a": 6.728}, "sites": [["Y", "4a", 0, 0, 0], ["Mg", "4b", 0.5, 0.5, 0.5], ["Rh", "4c", 0.25, 0.25, 0.25], ["Au", "4d", 0.75, 0.75, 0.75]], "relaxed_in": "r²SCAN", "starting_structure": "a calculated one from the Alexandria database"}, "values": {"plasma_frequency_eV": 6.5, "rms_fermi_velocity_1e5_m_per_s": 7.31, "resistivity_times_mean_free_path_1e-16_ohm_m2": 9.06}, "ground_state": {"method": "r²SCAN", "program": "dft", "energy_above_hull_meV_per_atom": 78, "magnetic_order": "none"}, "notes_on_the_results": {"notes": ["On their own k-mesh, these sums have 0.58 states per eV and atom at the Fermi level."]}, "run_times": {"this_property": ["r²SCAN single point with band energies, 3 runs (4 atoms, 8×8×8 k-mesh): from 8 s (bands at 45 k-points) to 15 s (bands at 320 k-points) on 4 vCPUs (Intel Xeon), summing to 32 s.", "BoltzTraP2, band interpolation and Boltzmann transport, 2 runs (4 atoms, 4 bands): 9 s (45 irreducible k-points) and 9 s (104 irreducible k-points) on 4 vCPUs (Intel Xeon).", "Together these used 3.3 vCPU-minutes."]}}